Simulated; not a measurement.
{"formula": "C17H14N4S", "space_group": "P2_1", "property": "orbital make-up of the electronic states", "method": {"name": "r²SCAN+rVV10, with Löwdin's projections of the states", "program": "our DFT code", "known_error": "In our tests on 61 crystals, our DFT code and VASP agreed within 0.05 eV on a centre and 1 point on a share nine times in ten, but another choice of orbitals often changes a share by 10 to 60% of itself, and typically moves a centre by 0.1 eV, or by 0.3 for an early metal's d and 0.7 for a metal's p."}, "notes": ["Our DFT code projects the states on free atoms' orbitals, made orthogonal by Löwdin's method, and our own script averages over energy, so counts and shares are approximate.", "A shell's centre is the mean energy of the middle 80% of its filled states, over all its element's atoms, and its marks are the means around their 10% and 90% points. Its count includes its share of the bonds, so a formally empty shell has one too.", "Energies are from the valence-band top, and states are counted down to −12 eV. A shell may have gaps between its marks, so its centre is a mean and needn't be a level. Weight in a distant band can pull a mark far out, and the centre too.", "The shares of the highest filled and the lowest empty state are means over any states that are degenerate with them. Those within 0.3 eV can differ, since a flatter band nearby can outweigh that state.", "The rest of the states lies in shells that aren't named, such as most elements' outer s, or in no orbital, as between the atoms.", "The remaining notes are on the crystal's structure and ground state.", "In a crystal of molecules, the gap in r²SCAN+rVV10 was typically 35 to 45% narrower than by G₀W₀ in our tests."], "caution": "Some of these results are doubtful; see the notes after them.", "values": {"filled_shells": {"C 2p": {"electrons_per_atom": 2.7, "centre_eV": -5.26, "lower_mark_eV": -9.8, "upper_mark_eV": -1.6}, "H 1s": {"electrons_per_atom": 0.7, "centre_eV": -6.46, "lower_mark_eV": -10.4, "upper_mark_eV": -3.3}, "N 2p": {"electrons_per_atom": 3.5, "centre_eV": -5.46, "lower_mark_eV": -10.4, "upper_mark_eV": -1.2}, "S 3p": {"electrons_per_atom": 4.4, "centre_eV": -1.28, "lower_mark_eV": -4.8, "upper_mark_eV": -0.2}}, "shares_within_0.3_eV_of_the_valence_band_top_percent": {"S 3p": 62, "C 2p": 27, "N 2p": 8, "the rest": 2}, "shares_within_0.3_eV_of_the_conduction_band_bottom_percent": {"C 2p": 57, "N 2p": 33, "S 3p": 6, "the rest": 4}, "shares_of_the_highest_filled_state_percent": {"C 2p": 78, "S 3p": 19, "N 2p": 2, "the rest": 1}, "shares_of_the_lowest_empty_state_percent": {"C 2p": 57, "N 2p": 35, "S 3p": 3, "the rest": 4}}, "structure": {"cell": {"a": 9.52, "b": 6.189, "c": 12.757, "beta": 108.46}, "sites": [["C", "2a", 0.0014, 0, 0.1598], ["C", "2a", 0.0416, 0.3383, 0.922], ["C", "2a", 0.0834, 0.6824, 0.8481], ["C", "2a", 0.0991, -0.0125, 0.5849], ["C", "2a", 0.1082, 0.1687, 0.6513], ["C", "2a", 0.1663, 0.3638, 0.0119], ["C", "2a", 0.1952, -0.0267, 0.5227], ["C", "2a", 0.2133, 0.7126, 0.9389], ["C", "2a", 0.2124, 0.3265, 0.6541], ["C", "2a", 0.2543, 0.5513, 0.0237], ["C", "2a", 0.3009, 0.9004, 0.949], ["C", "2a", 0.3075, 0.2965, 0.5912], ["C", "2a", 0.3706, 0.3957, 0.281], ["C", "2a", 0.3816, 0.5895, 0.1165], ["C", "2a", 0.4226, 0.9317, 0.0403], ["C", "2a", 0.4273, 0.443, 0.5935], ["C", "2a", 0.4628, 0.7751, 0.1243], ["H", "2a", 0.0252, 0.6935, 0.0866], ["H", "2a", 0.0182, 0.8617, 0.5805], ["H", "2a", 0.0345, 0.1869, 0.7004], ["H", "2a", 0.0492, 0.8088, 0.7863], ["H", "2a", 0.1028, 0.9795, 0.2284], ["H", "2a", 0.1972, 0.2399, 0.075], ["H", "2a", 0.1917, 0.8356, 0.469], ["H", "2a", 0.2214, 0.4705, 0.7043], ["H", "2a", 0.2684, 1.0219, 0.8844], ["H", "2a", 0.3738, 0.185, 0.4074], ["H", "2a", 0.4406, 0.299, 0.8045], ["H", "2a", 0.5116, 0.3245, 0.1971], ["H", "2a", 0.4884, 0.0771, 0.0482], ["H", "2a", 0.4903, 0.4068, 0.5377], ["N", "2a", 0.2968, 0.1231, 0.5252], ["N", "2a", 0.4308, 0.4289, 0.2002], ["N", "2a", 0.4224, 0.2223, 0.3474], ["N", "2a", 0.4625, 0.6037, 0.6609], ["S", "2a", 0.2404, 0.5526, 0.3047]], "relaxed_in": "r²SCAN+rVV10", "starting_structure": "a measured one from the Crystallography Open Database"}, "ground_state": {"method": "r²SCAN+rVV10", "program": "our DFT code", "energy_above_hull_meV_per_atom": 225, "magnetic_order": "none"}, "notes_on_the_results": {"notes": ["What a shell has below the lowest energy that is counted, as in the 2s bands of N, O and F, is left out, so its count can be short. That limit may run through a band here, so the marks and centres of H 1s and N 2p may depend on it.", "The remaining notes are on the crystal's structure and ground state.", "Its volume ends 6% smaller than in the measured structure from which it began. The calculation leaves out thermal and zero-point expansion."]}, "run_times": {"this_property": ["Our DFT code, r²SCAN+rVV10 single point with density of states (72 atoms, 36 k-points, 270-point k-mesh for the density of states): 3.0 min on 16 vCPUs (AMD EPYC)."]}}